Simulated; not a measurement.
{"formula": "La2YAgS5", "space_group": "Cmc2_1", "property": "band gap", "method": {"name": "HSE06, without phonons or spin–orbit coupling, but for the values that name the coupling", "program": "dft", "known_error": "In our tests on 80 compounds of Cu or Ag, HSE06 missed the measured gap by 0.35 eV on average, and was usually too narrow."}, "notes": ["Coordinates of k are in the reciprocal axes of the conventional cell."], "structure": {"cell": {"a": 4.048, "b": 16.773, "c": 12.232}, "sites": [["Ag", "4a", 0, 0.027, 0], ["La", "4a", 0, 0.3743, 0.1668], ["La", "4a", 0, 0.3886, 0.7862], ["Y", "4a", 0, 0.3056, 0.4659], ["S", "4a", 0, 0.0008, 0.6954], ["S", "4a", 0, 0.1433, 0.4704], ["S", "4a", 0, 0.1944, 0.1215], ["S", "4a", 0, 0.2113, 0.8109], ["S", "4a", 0, 0.4528, 0.3911]], "relaxed_in": "r²SCAN", "starting_structure": "a calculated one from the Alexandria database"}, "values": {"band_gap_eV": 1.0, "gap_type": "indirect", "valence_top_at": "Γ", "conduction_bottom_at": "zone-boundary point k = (0, 1, 0)", "least_direct_gap_eV": 1.1, "least_direct_gap_at": "zone-boundary point k = (0, 1, 0)", "band_gap_with_spin_orbit_eV": 1.0}, "ground_state": {"method": "r²SCAN", "program": "dft", "energy_above_hull_meV_per_atom": 42, "band_gap_eV": 0.53, "magnetic_order": "none"}, "notes_on_the_results": {"notes": ["Spin–orbit coupling doesn't change the gap in r²SCAN on this structure, and so is taken not to change HSE06's."]}, "run_times": {"this_property": ["HSE06 single point with band energies (18 atoms, 60 k-points, bands at 2 k-points): 57 s on 32 vCPUs (AMD EPYC).", "HSE06 single point (18 atoms, 60 k-points): 3.0 min on 32 vCPUs (AMD EPYC).", "r²SCAN+SOC single point with band energies (18 atoms, 40 k-points, with a search for the band edges over many further k-points): 2.2 min on 16 vCPUs (AMD EPYC).", "Together these used 2.7 vCPU-hours.", "Of these, the runs added for a study of the band edges with spin–orbit coupling (methods run: r²SCAN+SOC) used 36 vCPU-minutes.", "A calculation may also rest on runs that weren't added for it."]}}